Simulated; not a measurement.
{"formula": "CuFeO", "space_group": "P4/nmm", "property": "electric field gradients and quadrupole couplings", "method": {"name": "r²SCAN", "program": "dft", "known_error": "In our tests on 74 crystals, none a known magnet or with a U, 83 quadrupole couplings lay typically 10% from the measured ones, but small ones can be far off, and in four salts with nearly degenerate d orbitals Fe's Mössbauer splittings were mostly 1.6 to 3 times too large."}, "notes": ["The gradients are for atoms at rest. Vzz is the tensor's principal value of largest size. A coupling is the size of eQVzz/h, for the isotope's tabulated quadrupole moment Q (Stone, IAEA, INDC(NDS)-0833, 2021).", "The gradients are those of the magnetic state, whose order, uneven filling of the orbitals or slight distortion can give a site a gradient or an asymmetry that the structure's symmetry forbids. Where it makes a site's atoms differ, the largest is given. An NQR line leaves out the hyperfine field of that order, which would split it.", "The remaining notes are on the crystal's structure and ground state.", "r²SCAN binds monovalent Cu in oxides too weakly against divalent Cu and the metal, by about 0.1 eV for each Cu atom in our test against measurement. So it makes Cu₂O unstable against CuO and Cu, though the real one is stable.", "Without a U, r²SCAN can turn an insulating oxide or halide with moments into a metal.", "r²SCAN can give a metal moments that are too large, or that the real one lacks, and can choose the wrong order.", "r²SCAN puts the magnetic metals Cr, Fe and Co too low in energy beside many of their compounds, so this crystal's energy above the hull may be too high."], "caution": "Some of these results are doubtful; see the notes after them.", "values": {"sites": {"Cu": {"Vzz_1e21_V_per_m2": 0.8, "asymmetry": 0.0, "Vzz_axis": "along c (towards a neighbouring O)", "isotope": "63Cu", "quadrupole_coupling_size_MHz": 4.28, "highest_NQR_line_MHz": 2.14}, "Fe": {"Vzz_1e21_V_per_m2": 3.66, "asymmetry": 0.0}, "O": {"Vzz_1e21_V_per_m2": 2.42, "asymmetry": 0.0, "isotope": "17O", "quadrupole_coupling_size_MHz": 1.5, "highest_NQR_line_MHz": 0.449}}}, "structure": {"origin_choice": 2, "cell": {"a": 2.945, "c": 7.123}, "sites": [["Cu", "2c", 0.25, 0.25, 0.0833], ["Fe", "2c", 0.25, 0.25, 0.6811], ["O", "2c", 0.25, 0.25, 0.3734]], "relaxed_in": "r²SCAN", "starting_structure": "a calculated one from the Alexandria database"}, "ground_state": {"method": "r²SCAN", "program": "dft", "energy_above_hull_meV_per_atom": 286, "magnetic_order": "antiferromagnetic"}, "notes_on_the_results": {"notes": ["By Löwdin's projections, Cu's d orbitals hold 9.76 electrons, and dxy + dx²−y² − (dxz + dyz)/2 − dz² is +0.04, with z along the axis of Vzz. These counts move charge from anions to cations, so they compare only between sites with like neighbours, and to about 0.03 electron. A positive imbalance makes Vzz more positive, but uneven p orbitals, which aren't counted, often outweigh it.", "At Fe and O, a coarser mesh of k-points may change the gradient by up to a quarter, or by 0.04 × 10²¹ V/m² where it is small.", "The remaining notes are on the crystal's structure and ground state.", "The crystal's relaxation began in space group Pmmn with 6 atoms in the primitive cell, and ended within 0.03 Å of the higher symmetry of space group P4/nmm."]}, "run_times": {"this_property": ["r²SCAN single point with electric field gradients, 2 runs (6 atoms, spin-polarised): 44 s (2,904 k-points) and 54 s (6,272 k-points) on 16 vCPUs (AMD EPYC).", "r²SCAN single point (6 atoms, 1,352 k-points, spin-polarised): 59 s on 4 vCPUs (AMD EPYC).", "Together these used 30 vCPU-minutes."]}}